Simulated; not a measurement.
{"formula": "YCuSnS3", "space_group": "Pnma", "property": "relaxed structure and formation energy", "method": {"name": "r²SCAN", "program": "dft", "known_error": "On compounds other than oxides and halides in our tests, it missed measured formation enthalpies by 0.06 eV per atom and volumes by 1.6% on average. Its competing phases and elements may have used any of our builds. Put on one zero, their energies agreed within 0.13 meV per atom in nine of ten, but about one magnetic run in fifty ended in another state."}, "notes": ["A learned potential took the relaxation's first steps, and DFT finished it. No distortion of lower symmetry was looked for, except any that an order of spins or orbitals brings, so the crystal may be unstable against one.", "The values with spin–orbit coupling rest on a further run, with no atom moved. All the others leave it out.", "The hull is built from a list of measured and predicted phases of these elements, in the same method. Most of those were relaxed by a learned potential and then loosely by DFT, which in a few left the potential's cell as it was.", "In our tests the cohesive energies of 22 transition metals missed by 0.4 eV per atom on average, and a compound carries its elements' errors in proportion.", "A label such as S1 counts that element's sites, in the structure's order.", "Our list of phases has no other structure of this formula, so none was compared.", "r²SCAN puts Cu's and Ag's filled d levels too high, so such a compound's gap is typically 0.6 to 1.1 eV too narrow, and can close."], "values": {"formation_energy_eV_per_atom": -1.189, "energy_above_hull_meV_per_atom": 46, "cohesive_energy_eV_per_atom": 4.55, "band_gap_eV": 1.61, "gap_is_direct": false, "least_direct_gap_eV": 1.68, "density_g_per_cm3": 4.78, "volume_Å3_per_atom": 21.28, "magnetic_order": "none", "formation_energy_with_spin_orbit_eV_per_atom": -1.184, "band_gap_with_spin_orbit_eV": 1.57, "least_direct_gap_with_spin_orbit_eV": 1.66, "dimensions_of_bonding": 3, "is_polar": false, "nearest_neighbours_Å": {"Cu–S": 2.29, "Y–S": 2.68, "Sn–S": 2.95}, "neighbours": {"Y": "6 S (2 at 2.68, 2 at 2.76 and 2 at 2.80 Å) and 4 Cu (2 at 3.19 and 2 at 3.30 Å) [YS₆ octahedron, angles 86 to 96°]", "Cu": "4 S (1 at 2.29, 1 at 2.34 and 2 at 2.38 Å) and 4 Y (2 at 3.19 and 2 at 3.30 Å) [CuS₄ tetrahedron, angles 104 to 111°]", "Sn": "7 S (3 at 2.95, 2 at 2.99 and 2 at 3.12 Å)", "S1": "1 Cu at 2.34 Å, 2 Y at 2.80 Å and 3 Sn (1 at 2.95 and 2 at 2.99 Å)", "S2": "2 Cu at 2.38 Å (110° apart), 2 Y at 2.76 Å and 2 Sn at 2.95 Å", "S3": "1 Cu at 2.29 Å, 2 Y at 2.68 Å and 2 Sn at 3.12 Å"}, "shortest_distances_of_other_pairs_Å": {"Cu–Sn": 3.5, "Y–Y": 3.9, "Cu–Cu": 3.9, "Sn–Sn": 3.9}, "lowest_mixture_of_other_formulas": [{"formula": "Y2S3", "space_group": "Ia-3", "share_of_atoms": 0.417, "formation_energy_eV_per_atom": -2.408, "structure_is_by_analogy": true}, {"formula": "SnS", "space_group": "Pnma", "share_of_atoms": 0.278, "formation_energy_eV_per_atom": -0.488, "structure_is_from": "the Materials Project"}, {"formula": "Cu3SnS4", "space_group": "I-42m", "share_of_atoms": 0.222, "formation_energy_eV_per_atom": -0.435, "structure_is_from": "Alexandria"}, {"formula": "Cu", "share_of_atoms": 0.083}], "energy_above_that_mixture_meV_per_atom": 46}, "structure": {"cell": {"a": 10.251, "b": 3.903, "c": 12.765}, "sites": [["Y", "4c", 0.0214, 0.25, 0.2347], ["Cu", "4c", 0.2324, 0.25, 0.7219], ["Sn", "4c", 0.2939, 0.25, -0.0044], ["S", "4c", 0.0452, 0.25, 0.6177], ["S", "4c", 0.2638, 0.25, 0.3287], ["S", "4c", 0.4011, 0.25, 0.6046]], "relaxed_in": "r²SCAN", "before_relaxation": {"source": "a calculated one from the Open Quantum Materials Database", "space_group": "Pnma", "cell": {"a": 10.252, "b": 3.899, "c": 12.764}, "sites": [["Y", "4c", 0.0185, 0.25, 0.2386], ["Cu", "4c", 0.2346, 0.25, 0.7203], ["Sn", "4c", 0.2832, 0.25, 0.0012], ["S", "4c", 0.047, 0.25, 0.6154], ["S", "4c", 0.2629, 0.25, 0.3297], ["S", "4c", 0.4065, 0.25, 0.6034]]}}, "notes_on_the_results": {"notes": ["Through its 6 S, Y shares edges with 2 Y, 4 Cu and 4 Sn, and corners with 2 Y (Y–S–Y 137°) and 6 Sn. Through its 4 S, Cu shares edges with 4 Y and 3 Sn, and corners with 2 Cu (Cu–S–Cu 110°) and 3 Sn. Through its 7 S, Sn shares faces with 2 Sn, edges with 4 Y, 3 Cu and 2 Sn, and corners with 6 Y and 3 Cu.", "The formation energy is relative to hcp Y (ferromagnetic in r²SCAN, unlike the real metal; the moments lower that metal by about 40 meV per Y atom), fcc Cu, grey Sn and orthorhombic S₈.", "The Y₂S₃ in the mixture lies 9 meV per atom below a measured form, which is in space group P2_1/m (COD 4030479).", "No moments survive from a start with parallel spins.", "The band gap is indirect, from Γ to a point near k = (0.33, 0.45, 0.39). The least direct gap lies at Γ. Here k is in the reciprocal axes of the conventional cell."]}, "run_times": {"relaxation_and_ground_state": ["The learned potential PET-MAD, first guess at the structure, which DFT may not use (24 atoms): 20 s on 4 vCPUs (AMD EPYC).", "r²SCAN single point, 2 runs (24 atoms): 17 s (12 k-points) and 49 s (20 k-points, spin-polarised) on 4 vCPUs (Intel Xeon).", "r²SCAN relaxation, 2 runs (24 atoms): 15 s (84 k-points, 2 steps) and 18 s (20 k-points, 7 steps) on 16 vCPUs (Intel Xeon).", "r²SCAN single point with band energies, 3 runs (24 atoms, 20 k-points): from 8 s (bands at 17 k-points) to 25 s (bands at 58 k-points) on 16 vCPUs, summing to 44 s.", "r²SCAN single point with band energies, 2 runs (24 atoms, 20 k-points): 26 s (bands at 10 k-points) and 37 s (bands at 6 k-points) on 4 vCPUs (Intel Xeon).", "r²SCAN+SOC single point with band energies (24 atoms, 12 k-points, bands at 13 k-points): 21 s on 16 vCPUs (Intel Xeon).", "Together these used 36 vCPU-minutes."]}}